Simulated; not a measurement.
{"formula": "Na2BaCd2Sn2", "space_group": "R-3m", "property": "orbital make-up of the electronic states", "method": {"name": "r²SCAN, with Löwdin's projections of the states", "program": "our DFT code", "known_error": "In our tests on 61 crystals, our DFT code and VASP agreed within 0.05 eV on a centre and 1 point on a share nine times in ten, but another choice of orbitals often changes a share by 10 to 60% of itself, and typically moves a centre by 0.1 eV, or by 0.3 for an early metal's d and 0.7 for a metal's p."}, "notes": ["Our DFT code projects the states on free atoms' orbitals, made orthogonal by Löwdin's method, and our own script averages over energy, so counts and shares are approximate.", "A shell's centre is the mean energy of the middle 80% of its filled states, over all its element's atoms, and its marks are the means around their 10% and 90% points. Its count includes its share of the bonds, so a formally empty shell has one too.", "In our tests against measurement (in arXiv:1505.05245 and arXiv:2007.11150), r²SCAN put the d states of Zn and Cd 1.6 to 3.2 eV too high.", "Energies are from the Fermi level, and states are counted down to −17 eV. A shell may have gaps between its marks, so its centre is a mean and needn't be a level. Weight in a distant band can pull a mark far out, and the centre too.", "Densities of states are of both spins, and are converged to about 5%, except beside narrow peaks and in dips. Those at the Fermi level are averaged over about 0.1 eV, so beside a steep edge they take in its tail.", "The rest of the states lies in shells that aren't named, such as most elements' outer s, or in no orbital, as between the atoms. Most metals' empty p shells aren't projected on, so their neighbours' counts and shares take in part of that weight.", "The empty d shell of Ba is projected on for the shares, and not for the counts.", "The d shell of Ba is wide enough to take in part of the neighbours' states, so its weight at the Fermi level can be too high.", "These states are calculated without spin–orbit coupling, which would split Ba 5p and Sn 5p."], "values": {"filled_shells": {"Ba 5p": {"electrons_per_atom": 6.0, "centre_eV": -14.13, "lower_mark_eV": -14.2, "upper_mark_eV": -14.0}, "Cd 4d": {"electrons_per_atom": 10.0, "centre_eV": -9.29, "lower_mark_eV": -9.5, "upper_mark_eV": -9.2}, "Sn 5s": {"electrons_per_atom": 1.7, "centre_eV": -7.13, "lower_mark_eV": -9.1, "upper_mark_eV": -3.9}, "Sn 5p": {"electrons_per_atom": 4.1, "centre_eV": -1.76, "lower_mark_eV": -4.3, "upper_mark_eV": -0.7}}, "states_at_the_fermi_level_per_eV_per_atom": 0.12, "mean_states_per_eV_per_atom_in_ranges_from_the_fermi_level": {"−1.5 to 0 eV": 0.49, "−0.3 to 0 eV": 0.075, "0 to 0.3 eV": 0.18, "0 to 1.5 eV": 0.31}, "shares_at_the_fermi_level_percent": {"Ba 5d": 34, "Sn 5p": 32, "Cd 4d": 1, "the rest": 33}, "states_at_the_fermi_level_per_eV_per_atom_of_its_element": {"Ba 5d": 0.28, "Cd 4d": 0.004, "Sn 5s": 0.001, "Sn 5p": 0.13}}, "structure": {"cell": {"a": 4.963, "c": 29.575}, "sites": [["Na", "6c", 0, 0, 0.1387], ["Ba", "3a", 0, 0, 0], ["Cd", "6c", 0, 0, 0.4188], ["Sn", "6c", 0, 0, 0.2534]], "relaxed_in": "r²SCAN", "starting_structure": "a calculated one from the Alexandria database"}, "ground_state": {"method": "r²SCAN", "program": "our DFT code", "energy_above_hull_meV_per_atom": 0, "magnetic_order": "none"}, "notes_on_the_results": {"notes": ["Within 1.5 eV of the Fermi level the density of states, per eV and atom and averaged over about 0.1 eV, is highest (1.04) at −0.80 eV. It stays above half of that from −1.58 to −0.63 eV, which reaches beyond those 1.5 eV. Within 1.5 eV of the Fermi level it is lowest (0.068) at −0.20 eV."]}, "run_times": {"this_property": ["Our DFT code, r²SCAN single point with density of states, 2 runs (7 atoms, 8×8×8 k-mesh, 16×16×16 k-mesh for the density of states): 37 to 58 s each on 16 vCPUs (Intel Xeon).", "Of these, the runs added for the analysis of the shells (methods run: r²SCAN) used 9.9 vCPU-minutes.", "Of these, the runs added for the analysis of the Fermi level (methods run: r²SCAN) used 15 vCPU-minutes.", "A calculation may also rest on runs that weren't added for it."]}}